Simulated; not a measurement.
{"formula": "AgIrBr6", "space_group": "C2/m", "property": "plasma frequency and Fermi velocity", "method": {"name": "r²SCAN+rVV10", "program": "The DFT code and BoltzTraP2 26.3.1", "known_error": "In our tests on 28 metals, its plasma frequencies missed the measured ones by 13% in the median and were mostly too high, most of all in the magnets Fe and FeSn, at 1.7 and 2.6 times the measured."}, "notes": ["BoltzTraP2 interpolated the bands from 4976 irreducible k-points. The sums over the Fermi surface are at 300 K, without spin–orbit coupling. The plasma frequency is Drude's, unscreened. All electrons are taken to have one mean free path λ, which isn't calculated. Correlations that make electrons heavier are left out."], "caution": "The crystal's structure or ground state is in some doubt; see the notes after the results.", "structure": {"cell": {"a": 8.328, "b": 8.619, "c": 6.879, "beta": 106.56}, "sites": [["Ag", "2a", 0, 0, 0], ["Ir", "2c", 0, 0, 0.5], ["Br", "4i", 0.2795, 0, 0.4469], ["Br", "8j", 0.0933, 0.1974, 0.7737]], "relaxed_in": "r²SCAN+rVV10", "starting_structure": "a calculated one from the Alexandria database"}, "values": {"plasma_frequency_eV": 1.31, "rms_fermi_velocity_1e5_m_per_s": 2.05, "resistivity_times_mean_free_path_1e-16_ohm_m2": 70.6, "lowest_plasma_frequency_eV": 0.52, "highest_plasma_frequency_eV": 1.82, "resistivity_times_mean_free_path_along_best_axis_1e-16_ohm_m2": 41.9, "resistivity_times_mean_free_path_along_worst_axis_1e-16_ohm_m2": 265}, "ground_state": {"method": "r²SCAN+rVV10", "program": "dft", "energy_above_hull_meV_per_atom": 69, "magnetic_order": "none"}, "notes_on_the_results": {"notes": ["The plasma frequency is 1.82 eV at 7° from [10−1], 1.23 along b and 0.52 at 4° from [101], with a root mean square of 1.31. On their own k-mesh, these sums have 0.46 states per eV and atom at the Fermi level.", "The resistivity times λ is 41.9 × 10⁻¹⁶ Ω m² at 8° from [10−1], 67.4 along b and 265 at 3° from [101], with a harmonic mean of 70.6.", "The remaining notes are on the crystal's structure and ground state.", "In our runs, under 1% of the halogen-rich crystals that began from a measured structure were metals without moments. So the real crystal may distort, split its valences or take moments, and have a gap, though HSE06 seldom opened one in such a metal's own structure.", "Spin–orbit coupling takes the ground state's density of states at the Fermi level from 0.51 to 0.30 per eV per atom. So large a change may come from a sharp peak, and is then unreliable."]}, "run_times": {"this_property": ["r²SCAN+rVV10 single point with band energies, 12 runs (8 atoms, 245 k-points): from 9 s (bands at 93 k-points) to 37 s (bands at 1,659 k-points) on 16 vCPUs (Intel Xeon), summing to 4.8 min.", "BoltzTraP2, band interpolation and Boltzmann transport, 4 runs (8 atoms, 4 bands): from 2 s (93 irreducible k-points) to 12 s (1,784 irreducible k-points) on 4 vCPUs (AMD EPYC), summing to 22 s.", "BoltzTraP2, band interpolation and Boltzmann transport (8 atoms, 4 bands, 4,976 irreducible k-points): 55 s on 32 vCPUs (AMD EPYC).", "Together these used 1.8 vCPU-hours."]}}